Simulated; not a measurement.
{"formula": "Zr2PdPtGa2", "space_group": "P-6m2", "property": "relaxed structure and formation energy", "method": {"name": "r²SCAN", "program": "dft", "known_error": "On alloys and other crystals with few anions or none in our tests, it missed measured formation enthalpies by 0.05 eV per atom and volumes by 1.5% on average. Its competing phases and elements may have used any of our builds. Put on one zero, their energies agreed within 0.13 meV per atom in nine of ten, but about one magnetic run in fifty ended in another state."}, "notes": ["A learned potential took the relaxation's first steps, and DFT finished it. No distortion of lower symmetry was looked for, except any that an order of spins or orbitals brings, so the crystal may be unstable against one.", "The values with spin–orbit coupling rest on a further run, with no atom moved and the spins started along c. All the others leave it out.", "The hull is built from a list of measured and predicted phases of these elements, in the same method. Most of those were relaxed by a learned potential and then loosely by DFT, which in a few left the potential's cell as it was.", "In our tests the cohesive energies of 22 transition metals missed by 0.4 eV per atom on average, and a compound carries its elements' errors in proportion.", "The states at the Fermi level are averaged over about 0.1 eV.", "A label such as Ga1 counts that element's sites, in the structure's order.", "Our list of phases has no other structure of this formula, so none was compared."], "caution": "Some of these results are doubtful; see the notes after them.", "values": {"formation_energy_eV_per_atom": -0.883, "energy_above_hull_meV_per_atom": 65, "cohesive_energy_eV_per_atom": 5.36, "band_gap_eV": 0.0, "states_at_fermi_level_per_eV_per_atom": 0.38, "unenhanced_sommerfeld_coefficient_mJ_per_K2_per_mol_of_atoms": 0.91, "density_g_per_cm3": 10.06, "volume_Å3_per_atom": 17.15, "magnetic_order": "antiferromagnetic", "kind_of_order_is_decided_in_this_method": true, "net_moment_μB_per_formula_unit": 0.0, "formation_energy_with_spin_orbit_eV_per_atom": -0.879, "band_gap_with_spin_orbit_eV": 0.0, "states_at_fermi_level_with_spin_orbit_per_eV_per_atom": 0.4, "dimensions_of_bonding": 3, "is_polar": false, "nearest_neighbours_Å": {"Pd–Ga": 2.58, "Pt–Ga": 2.58, "Zr–Zr": 2.95}, "neighbours": {"Zr": "2 Zr at 2.95 and 3.01 Å, 6 Ga (3 at 2.97 and 3 at 2.99 Å), 3 Pt at 2.97 Å and 3 Pd at 2.99 Å", "Pd": "5 Ga (3 at 2.58 and 2 at 2.98 Å) and 6 Zr at 2.99 Å", "Pt": "5 Ga (3 at 2.58 and 2 at 2.98 Å) and 6 Zr at 2.97 Å", "Ga1": "3 Pt at 2.58 Å, 6 Zr at 2.97 Å and 2 Pd at 2.98 Å", "Ga2": "3 Pd at 2.58 Å, 2 Pt at 2.98 Å and 6 Zr at 2.99 Å"}, "shortest_distances_of_other_pairs_Å": {"Pd–Pt": 3.94, "Ga–Ga": 3.94}, "lowest_mixture_of_other_formulas": [{"formula": "ZrPdGa", "space_group": "P2_1/m", "share_of_atoms": 0.5, "formation_energy_eV_per_atom": -0.814, "structure_is_by_analogy": true}, {"formula": "ZrPtGa", "space_group": "P-62c", "share_of_atoms": 0.5, "formation_energy_eV_per_atom": -1.08, "structure_is_from": "the Materials Project"}], "energy_above_that_mixture_meV_per_atom": 65}, "structure": {"cell": {"a": 4.466, "c": 5.957}, "sites": [["Zr", "2g", 0, 0, 0.2526], ["Pd", "1c", "1/3", "2/3", 0], ["Pt", "1f", "2/3", "1/3", 0.5], ["Ga", "1d", "1/3", "2/3", 0.5], ["Ga", "1e", "2/3", "1/3", 0]], "relaxed_in": "r²SCAN", "before_relaxation": {"source": "a calculated one from the Open Quantum Materials Database", "space_group": "P-6m2", "cell": {"a": 4.522, "c": 5.884}, "sites": [["Zr", "2g", 0, 0, 0.2507], ["Pd", "1c", "1/3", "2/3", 0], ["Pt", "1f", "2/3", "1/3", 0.5], ["Ga", "1d", "1/3", "2/3", 0.5], ["Ga", "1e", "2/3", "1/3", 0]]}}, "notes_on_the_results": {"notes": ["The formation energy is relative to ω-Zr (lower in r²SCAN than its usual form), fcc Pd (ferromagnetic in r²SCAN, unlike the real metal; the moments lower that metal by about 10 meV per Pd atom), fcc Pt and α-Ga.", "DFT often gives a metal weak moments that the real one lacks, so this one's may not be real.", "Against the structure on which the magnetic orders were first compared, the lowest one's relaxation strains the crystal by up to 2.5%."]}, "run_times": {"relaxation_and_ground_state": ["The learned potential PET-MAD, first guess at the structure, which DFT may not use (6 atoms): 17 s on 4 vCPUs (AMD EPYC).", "r²SCAN single point, 12 runs: from 10 s (6 atoms, 384 k-points, light settings) to 2.8 min (12 atoms, 192 k-points, spin-polarised, light settings) on 4 vCPUs (Intel Xeon), summing to 8.3 min.", "r²SCAN single point, 3 runs (12 atoms, 576 k-points, spin-polarised): 14 to 22 s each on 16 vCPUs (AMD EPYC), summing to 53 s.", "r²SCAN relaxation, 8 runs: from 7 s (6 atoms, 1,089 k-points, 5 steps) to 41 s (12 atoms, 576 k-points, spin-polarised, 5 steps) on 16 vCPUs (AMD EPYC), summing to 2.9 min.", "r²SCAN relaxation (6 atoms, 486 k-points, 5 steps): 31 s on 4 vCPUs (Intel Xeon).", "r²SCAN single point with band energies (12 atoms, 576 k-points, bands at 193 k-points, spin-polarised): 47 s on 16 vCPUs (AMD EPYC).", "r²SCAN single point with density of states (12 atoms, 128 k-points, 1,024-point k-mesh for the density of states, spin-polarised): 19 s on 16 vCPUs (AMD EPYC).", "r²SCAN+SOC single point with density of states (12 atoms, 128 k-points, 1,024-point k-mesh for the density of states): 52 s on 16 vCPUs (AMD EPYC).", "Together these used 2.1 vCPU-hours."]}}